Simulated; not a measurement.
{"formula": "Mg(H2SO4)2(HSO4)2", "space_group": "P2_1/c", "property": "spin–orbit splittings at the band edges", "method": {"name": "r²SCAN with spin–orbit coupling", "program": "dft", "known_error": "In our tests on 11 semiconductors with no atom heavier than tellurium, r²SCAN's split-off energies were typically 5% under the measured ones (in Carrier and Wei, arXiv:cond-mat/0403409), while its gaps are usually too narrow, and its spin splittings have had only one test against measurement (Sakano et al., arXiv:1205.3005)."}, "notes": ["The bands, and so the gap, were made self-consistent with spin–orbit coupling, with no atom moved.", "The crystal has an inversion, which with time reversal keeps every level twofold, so no band's spins are split.", "The remaining notes are on the crystal's structure and ground state.", "The gap in r²SCAN+rVV10 is typically 20 to 30% too narrow, by our tests."], "structure": {"cell": {"a": 5.053, "b": 15.201, "c": 7.694, "beta": 104.6}, "sites": [["Mg", "2a", 0, 0, 0], ["H", "4e", 0.1728, 0.2316, 0.7984], ["H", "4e", 0.2797, 0.5246, 0.0901], ["H", "4e", 0.4403, 0.7384, 0.8597], ["S", "4e", 0.1345, 0.6664, 0.2486], ["S", "4e", 0.4195, 0.085, 0.7594], ["O", "4e", 0.0218, 0.1075, 0.1696], ["O", "4e", 0.0531, 0.2354, 0.3649], ["O", "4e", 0.2893, 0.6286, 0.1339], ["O", "4e", 0.2881, 0.0578, 0.8976], ["O", "4e", 0.2741, 0.0411, 0.5787], ["O", "4e", 0.2922, 0.5623, 0.6989], ["O", "4e", 0.3228, 0.7168, 0.4044], ["O", "4e", 0.3744, 0.1794, 0.7185]], "relaxed_in": "r²SCAN+rVV10", "starting_structure": "a calculated one from the Materials Project"}, "values": {"r²SCAN_gap_without_the_coupling_eV": 7.04, "r²SCAN_gap_with_the_coupling_eV": 7.04, "valence_top_at": "Γ", "conduction_bottom_at": "Γ", "valence_spin_splitting_meV": 0, "valence_spin_splitting_coefficient_α_eV_Å": 0, "conduction_spin_splitting_meV": 0, "conduction_spin_splitting_coefficient_α_eV_Å": 0}, "ground_state": {"method": "r²SCAN+rVV10", "program": "dft", "energy_above_hull_meV_per_atom": 0, "magnetic_order": "none"}, "notes_on_the_results": {"notes": ["Without the coupling, neither edge is a threefold level that lies clear of the other bands, so no split-off energy is given."]}, "run_times": {"this_property": ["r²SCAN single point, 2 runs (54 atoms): 8 s (20 k-points) and 23 s (72 k-points) on 16 vCPUs (AMD EPYC).", "r²SCAN single point with band energies, 2 runs (54 atoms, 20 k-points): 14 s (bands at 15 k-points) and 26 s (bands at 55 k-points) on 16 vCPUs (AMD EPYC).", "r²SCAN+SOC single point with band energies (54 atoms, 20 k-points, with a search for the band edges over many further k-points): 29 s on 16 vCPUs (AMD EPYC).", "Together these used 27 vCPU-minutes."]}}